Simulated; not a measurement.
{"film": "amorphous In₂O₃", "guest": "Rh", "charge": "+3", "method": "Plane-wave PAW DFT in our DFT code, at Γ, in fixed periodic cells with one added atom of the guest. Many starts were proposed by a learned potential, and r²SCAN found every structure here, with a cutoff of 330 eV, coarse grids and a held total spin. Energies are single points at those structures, with a free spin and the program's search for lower electronic states, in r²SCAN, r²SCAN+rVV10 and PBEsol at 570 eV, and in HSE06 and DD-PBE0 at 510 eV. (The cutoffs are smooth, and the program's warnings quote their upper ends, 10% higher.) Another method may prefer another site, spin or path than r²SCAN's. DD-PBE0 is PBE0 with 1/ε∞ of exact exchange, here 0.23. A full shell with a wide gap was tested for a magnetic state only in r²SCAN. There is no spin–orbit coupling, and no thermal or zero-point term. A cell's highest filled and lowest empty Kohn–Sham levels are given where they lie at the guest, shifted for its images, which can put them outside the gap.", "cells": "The film is modelled by 6 periodic cells, with no surface, which were chosen from 8 for a low energy and a wide gap. First the learned potential PET-MAD-S 1.6 quenched them from the melt at a median rate of about 60 K/ps, with springs to keep hot anions from pairing. r²SCAN, in an earlier build of our DFT code, then aged each by keeping whichever of over 100 local disturbances lowered it, and r²SCAN+rVV10 relaxed it to zero stress. This record uses 2 of them.", "check_against_measurements": "This film and charge haven't been checked. In the method's main check, which it missed, singly charged ions' barriers in SiO₂ and As₂Se₃ were about a quarter too low. Six looser comparisons were from 56% too low to 31% too high, and four disputed or doubtful measurements were missed by factors of 2 to 9.", "known_errors": "Cells' barriers scatter by a median 21% of their mean. A missed chain leaves a barrier too high, and a missed site too low. Searched twice as hard from another seed, 11 barriers under 2.8 eV moved by a mean of 7% (37% at worst). Higher ones are usually too high: 11 moved by a mean of 12% (39% at worst), mostly downwards. The RPA, at r²SCAN's structures, differed from 113 full shells' barriers by a mean of 4%, and VASP's r²SCAN from 14 barriers by 1%. In cells four times as large, 9 barriers at charge +1 moved by a mean of 1.4%, and 3 other saddles weren't found again. Real films have rarer and deeper traps, and other defects, than a few small cells do.", "film_alone": {"atoms_in_a_cell": {"In": 42, "O": 63}, "density_g_per_cm3": 7.13, "r²SCAN_permittivity_at_Γ_as_a_median_of_three_cells": {"static": 15.25, "optical": 4.4}, "gap_at_Γ_eV": {"r²SCAN": 1.14, "r²SCAN+rVV10": 1.1, "PBEsol": 0.56, "HSE06": 2.1, "DD-PBE0": 2.64}}, "definitions": "A cell's barrier is the highest top on the lowest chain of hops found that takes the guest from its lowest site to a site at least 10 Å away, and counts from the lowest site. The search, in r²SCAN, pulled the guest from the low sites in many directions, ran elastic bands between some of them, converged the saddles that mattered, and relaxed to both sides of each. The other methods were run only at the first site and r²SCAN's one or two highest tops, so they can miss their own highest. It's that atom's own barrier, with no field and no other defect. The charge is the whole cell's, and the barrier has no correction for its images. The film's strain energy is that of its atoms as they stand, with the guest taken away, over the untouched film. Its lasting change compares the last site with the first, each emptied and relaxed. Two of the film's atoms count as bonded up to 0.33 Å over their covalent radii's sum, unless both are Si, Ge, B or P and they share two or more N, O or C neighbours. A bond is listed as broken or made only if their distance also changes by over 0.5 Å, and a metal's contacts with metals, Si or Ge aren't listed.", "this_charge's_mean_energy_over_the_stablest_at_mid-gap_eV": {"r²SCAN": 0.0, "HSE06": 0.0}, "mean_barrier_eV": {"r²SCAN": 3.65, "r²SCAN+rVV10": 3.61, "PBEsol": 3.72, "HSE06": 3.91, "DD-PBE0": 3.89}, "methods_spread_percent_of_r²SCAN's": 8, "methods_agree_on_the_cells'_order": true, "rates": {"about": "log₁₀ of the rate a second of such a move, from each method's mean barrier, with an assumed prefactor of 10¹³ a second, no field, and the film and the charge unchanged. An error of 0.2 eV is 1.5 powers of ten at 400 °C.", "100 °C": {"r²SCAN": -36.3, "r²SCAN+rVV10": -35.8, "PBEsol": -37.2, "HSE06": -39.8, "DD-PBE0": -39.5, "r²SCAN's_slowest_and_fastest_cells": [-40.2, -32.3]}, "400 °C": {"r²SCAN": -14.3, "r²SCAN+rVV10": -14.0, "PBEsol": -14.9, "HSE06": -16.3, "DD-PBE0": -16.1, "r²SCAN's_slowest_and_fastest_cells": [-16.5, -12.1]}}, "by_cell": {"cell 1": {"search": "10 paths that a learned potential proposed, 281 pulls and 16 bands met 261 sites and 69 converged saddles, in 16,849 force calls, of which the last 5,382 gained little or nothing.", "barrier_eV": {"r²SCAN": 3.94, "r²SCAN+rVV10": 3.92, "PBEsol": 3.82, "HSE06": 4.16, "DD-PBE0": 4.14}, "r²SCAN": {"lowest_site": {"film's_bonds_changed": {"broken": {"In–O": 21}, "made": {"In–O": 21}}, "neighbours_Å": "O 1.97, O 2.04, O 2.07, O 2.09, O 2.09, O 2.25, In 2.64", "guest's_Bader_charge_e": 1.29, "cell's_moment_μB": 0, "highest_filled_level": {"over_the_film's_valence_edge_eV": 0.21, "share_on_the_guest": 0.59}, "film's_strain_energy_eV": 5.17, "atoms_within_3.6_Å_of_the_guest_xyz": "O 1.06 -1.28 -1.06; O -1.28 0.06 -1.58; O 1.21 1.36 -0.98; O 1.67 -0.05 1.26; O -1.22 -1.34 1.05; O -1.10 1.26 1.51; In 0.00 -0.27 2.63; In 2.87 -0.06 -0.56; In -0.57 2.26 -1.86; In -0.45 -1.56 -2.87; In 2.07 2.87 0.39; In -3.32 0.58 -1.19"}, "highest_top": {"distance_from_the_lowest_site_Å": 9.8, "film's_bonds_changed_since_then": {"broken": {"In–O": 24}, "made": {"In–O": 25}}, "neighbours_Å": "O 1.97, O 2.00, O 2.03, O 2.13, O 2.41, In 2.60, O 2.66, In 2.68", "guest's_Bader_charge_e": 1.1, "cell's_moment_μB": 0, "highest_filled_level": {"over_the_film's_valence_edge_eV": -0.16, "share_on_the_guest": 0.54}, "film's_strain_energy_eV": 5.0, "atoms_within_3.6_Å_of_the_guest_xyz": "O 1.09 0.69 -1.49; O -0.11 -1.87 0.72; O 1.71 -0.09 1.10; O -1.42 0.16 1.58; O -1.52 1.80 -0.52; In -2.58 -0.09 -0.29; O -1.61 -1.07 -1.82; In 0.24 -0.73 2.57; O 1.21 2.57 0.80; In -0.76 2.40 1.59; In 2.94 -0.17 -0.71; In 0.21 -0.62 -3.00; In 0.32 2.74 -1.49; O 1.80 -1.78 -1.87; In 0.92 -3.24 -0.64; O 0.34 1.26 3.23"}, "hops": [{"top_eV": 3.47, "neighbours_at_the_top_Å": "O 1.91, O 2.03, O 2.08, O 2.09, O 2.10, O 2.54", "next_site_eV": 1.37, "neighbours_there_Å": "O 1.93, O 1.98, O 2.01, O 2.14, O 2.15, O 2.20, In 2.72", "guest_moves_Å": 4.4, "film's_largest_move_Å": 1.9, "lesser_sites_passed": 7}, {"top_eV": 3.74, "neighbours_at_the_top_Å": "O 1.91, O 1.92, O 1.98, O 2.00", "next_site_eV": 1.15, "neighbours_there_Å": "O 2.01, O 2.02, O 2.06, O 2.08, O 2.10, O 2.11", "guest_moves_Å": 5.3, "film's_largest_move_Å": 1.5, "lesser_sites_passed": 9}, {"top_eV": 3.6, "top_is": "the highest point of a pull or a band, as no saddle converged", "neighbours_at_the_top_Å": "O 2.06, O 2.07, O 2.07, O 2.11, O 2.12, O 2.23, In 2.62", "next_site_eV": 1.31, "neighbours_there_Å": "O 1.99, O 2.00, O 2.05, O 2.09, O 2.11, O 2.12", "guest_moves_Å": 0.0, "film's_largest_move_Å": 0.7, "lesser_sites_passed": 1}, {"top_eV": 3.53, "neighbours_at_the_top_Å": "O 2.03, O 2.03, O 2.05, O 2.05, O 2.08, O 2.53, In 2.61", "next_site_eV": 1.67, "neighbours_there_Å": "O 1.99, O 2.03, O 2.05, O 2.09, O 2.09, O 2.18, In 2.51", "guest_moves_Å": 1.2, "film's_largest_move_Å": 1.0, "lesser_sites_passed": 4}, {"top_eV": 3.84, "neighbours_at_the_top_Å": "O 1.90, O 1.91, O 2.04, O 2.06, In 2.61", "next_site_eV": 1.26, "neighbours_there_Å": "O 2.01, O 2.02, O 2.08, O 2.11, O 2.14, O 2.17, In 2.57", "guest_moves_Å": 5.3, "film's_largest_move_Å": 1.0, "lesser_sites_passed": 7}, {"top_eV": 3.94, "neighbours_at_the_top_Å": "O 1.97, O 2.00, O 2.03, O 2.13, O 2.41, In 2.60, O 2.66, In 2.68", "next_site_eV": 2.24, "neighbours_there_Å": "O 1.83, O 1.88, O 2.06, O 2.12", "guest_moves_Å": 4.2, "film's_largest_move_Å": 1.4, "lesser_sites_passed": 12}], "film's_bonds_changed_at_the_end": {"broken": {"In–O": 19}, "made": {"In–O": 22}}, "lasting_change_in_the_film_eV": -1.14}}, "cell 2": {"search": "16 paths that a learned potential proposed, 355 pulls and 23 bands met 297 sites and 59 converged saddles, in 21,382 force calls, of which the last 4,145 gained little or nothing.", "barrier_eV": {"r²SCAN": 3.36, "r²SCAN+rVV10": 3.31, "PBEsol": 3.62, "HSE06": 3.66, "DD-PBE0": 3.63}, "r²SCAN": {"lowest_site": {"film's_bonds_changed": {"broken": {"In–O": 8}, "made": {"In–O": 4}}, "neighbours_Å": "O 1.91, O 1.96, O 1.96, O 2.03, O 2.07, O 2.10", "guest's_Bader_charge_e": 1.62, "cell's_moment_μB": 2.0, "guest's_Hirshfeld_moment_μB": 0.61, "film's_strain_energy_eV": 7.09, "atoms_within_3.6_Å_of_the_guest_xyz": "O -0.16 -1.45 1.23; O 0.51 1.59 -1.02; O -0.82 1.30 1.21; O -1.69 -0.64 -0.93; O 0.83 -1.22 -1.45; O 1.54 0.52 1.32; In 1.07 2.63 0.74; In 0.71 -0.62 2.96; In -1.56 -2.77 0.49; In -2.14 2.54 -0.01; In -0.95 -1.89 -2.57; In 1.88 -2.84 -0.52; In 2.49 -0.20 -2.42; O 3.31 0.98 -0.91"}, "highest_top": {"distance_from_the_lowest_site_Å": 9.9, "film's_bonds_changed_since_then": {"broken": {"In–O": 20}, "made": {"In–O": 22}}, "neighbours_Å": "O 1.94, O 1.99, O 2.02, O 2.04, O 2.20, O 2.46, O 2.49", "guest's_Bader_charge_e": 1.49, "cell's_moment_μB": 2.0, "guest's_Hirshfeld_moment_μB": 0.65, "film's_strain_energy_eV": 8.49, "atoms_within_3.6_Å_of_the_guest_xyz": "O 1.42 0.13 -1.31; O -1.38 0.04 -1.43; O 0.73 1.83 0.44; O 1.11 -0.17 1.71; O 0.01 -2.09 -0.69; O -1.69 1.49 0.99; O -1.50 -1.24 1.55; In -0.86 0.54 2.66; In 2.69 0.93 0.15; In -2.08 -2.27 -0.40; In -0.19 -1.48 -2.77; In -0.75 3.21 -0.05; In -3.27 0.90 -0.27; O -0.01 2.81 -2.18; In 2.37 -1.78 2.04"}, "hops": [{"top_eV": 2.1, "neighbours_at_the_top_Å": "O 1.87, O 1.99, O 2.03, O 2.13", "next_site_eV": 0.25, "neighbours_there_Å": "O 1.91, O 1.93, O 2.01, O 2.01, O 2.12, O 2.13", "guest_moves_Å": 2.7, "film's_largest_move_Å": 2.8, "lesser_sites_passed": 4}, {"top_eV": 3.24, "neighbours_at_the_top_Å": "O 1.84, O 1.85, O 2.30, O 2.43, O 2.56, In 2.59", "next_site_eV": 0.61, "neighbours_there_Å": "O 1.92, O 1.94, O 2.00, O 2.01, O 2.06, O 2.20", "guest_moves_Å": 2.9, "film's_largest_move_Å": 1.8, "lesser_sites_passed": 2}, {"top_eV": 2.27, "neighbours_at_the_top_Å": "O 1.95, O 1.95, O 1.99, O 2.19, O 2.52, O 2.53", "next_site_eV": 0.97, "neighbours_there_Å": "O 1.93, O 2.00, O 2.01, O 2.02, O 2.36", "guest_moves_Å": 1.8, "film's_largest_move_Å": 1.6, "lesser_sites_passed": 4}, {"top_eV": 1.65, "neighbours_at_the_top_Å": "O 1.98, O 2.03, O 2.11, O 2.16, O 2.38, O 2.40", "next_site_eV": 1.04, "neighbours_there_Å": "O 1.94, O 1.97, O 2.04, O 2.05, O 2.26", "guest_moves_Å": 0.2, "film's_largest_move_Å": 0.6, "lesser_sites_passed": 3}, {"top_eV": 3.2, "neighbours_at_the_top_Å": "O 1.95, O 2.01, O 2.06, O 2.08, O 2.58", "next_site_eV": 2.02, "neighbours_there_Å": "O 1.93, O 1.95, O 1.96, O 2.04, O 2.12, O 2.15", "guest_moves_Å": 3.2, "film's_largest_move_Å": 1.5, "lesser_sites_passed": 3}, {"top_eV": 3.36, "neighbours_at_the_top_Å": "O 1.94, O 1.99, O 2.02, O 2.04, O 2.20, O 2.46, O 2.49", "next_site_eV": 2.98, "neighbours_there_Å": "O 1.82, O 1.92, O 2.02, O 2.07, O 2.07", "guest_moves_Å": 0.9, "film's_largest_move_Å": 1.3}], "film's_bonds_changed_at_the_end": {"broken": {"In–O": 21}, "made": {"In–O": 22}}, "lasting_change_in_the_film_eV": 2.17}}}, "doubts": ["Some of these results are doubtful; see the notes after them."], "notes_on_the_results": {"doubts": ["At the lowest site in cell 2, in r²SCAN, r²SCAN+rVV10, PBEsol, HSE06 and DD-PBE0, an electron lies in the film, away from the guest.", "At the lowest site in cell 2, the program questions the state or energy in HSE06 and DD-PBE0 (gap_may_close).", "At the highest top in cell 2, in r²SCAN, r²SCAN+rVV10, PBEsol, HSE06 and DD-PBE0, an electron lies in the film, away from the guest.", "At the highest top in cell 2, the program questions the state or energy in HSE06 and DD-PBE0 (gap_may_close).", "In cell 2 the guest leaves the film damaged, so a lower way probably exists, which may be a collective one."]}, "run_times": ["further relaxations at one charge, in r²SCAN at the searches' cutoff, in our DFT code, 2 runs (106 atoms): 89 to 208 s each on one H100.", "a stretch of the search for hops, in r²SCAN at the searches' cutoff, in our DFT code, 5 runs (106 atoms): 412 to 2,025 s each on one H100.", "searches for saddles and their ends with a learned potential, and not DFT, 4 runs (106 atoms): 633 to 917 s each on one shared H100.", "saddles from proposed paths, in r²SCAN at the searches' cutoff, in our DFT code, 2 runs (106 atoms): 299 to 982 s each on one H100.", "single points in r²SCAN, with the search for lower states, in our DFT code, 8 runs (105 to 106 atoms): 56 to 1,389 s each on 8 vCPUs (AMD EPYC 9755).", "single points in r²SCAN, then r²SCAN+rVV10, then PBEsol, with the search for lower states, in our DFT code, 6 runs (106 atoms): 232 to 748 s each on 8 vCPUs (AMD EPYC, AMD EPYC 9755, Intel Xeon).", "single points in HSE06, then DD-PBE0, with the search for lower states, in our DFT code, 6 runs (106 atoms): 29 to 53 s each on one H100.", "relaxations of the film with the guest taken out, in r²SCAN at the searches' cutoff, in our DFT code, 2 runs (105 atoms): 796 to 978 s each on 4 vCPUs (AMD EPYC 9755, Intel Xeon).", "bands that could complete a lower chain, in r²SCAN at the searches' cutoff, in our DFT code (106 atoms): 76 s on one H100."]}